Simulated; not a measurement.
{"formula": "Ag2GeTe2S", "space_group": "Cmc2_1", "property": "point defect", "of": {"defect": "Ag vacancy"}, "method": {"name": "DD-RSH-CAM supercell at one k-point, with the atoms held where r²SCAN+rVV10 left them after a search in PBEsol, and corrected for its size", "program": "VASP 6.6.1, with our DFT code for the band gap and the permittivities, and pydefect 0.10.1 for the correction"}, "notes": ["Those differ slightly, which adds to the error of any difference between the runs, and can by itself fail a check.", "A shallow level's depth isn't the hybrid's own, since the model takes its mass and permittivity from the study in r²SCAN.", "The remaining notes are on the crystal's structure and ground state.", "r²SCAN+rVV10 puts Cu's and Ag's filled d levels too high, so such a compound's gap is typically 0.6 to 1.1 eV too narrow, and can close."], "caution": "Some of these results are doubtful; see the notes after them.", "structure": {"cell": {"a": 13.102, "b": 7.352, "c": 6.824}, "sites": [["Ag", "8b", 0.1386, 0.1679, 0], ["Ge", "4a", 0, 0.355, 0.4977], ["Te", "8b", 0.1633, 0.1932, 0.3988], ["S", "4a", 0, 0.3616, 0.8517]], "relaxed_in": "r²SCAN+rVV10", "starting_structure": "a calculated one from the Alexandria database"}, "values": {"host_band_gap_eV": 0.79, "stable_charges": [0, -1], "transition_levels": [{"charges": "0/-1", "above_valence_band_eV": 0.05, "below_conduction_band_eV": 0.74, "kind": "shallow acceptor"}]}, "ground_state": {"method": "r²SCAN+rVV10", "program": "our DFT code", "energy_above_hull_meV_per_atom": 59, "magnetic_order": "none"}, "notes_on_the_results": {"notes": ["Charges from +1 to −1 were calculated, in a supercell of 48 atoms whose images lie 10.0 Å apart. There, at one mean-value k-point, away from Γ, VASP relaxed six defect structures with PBEsol, and then, with r²SCAN+rVV10, the best at each charge that the defect held. A relaxation stops, often at its first step in the second functional, once it is predicted to gain under 4 meV more in the first or 8 meV in the second, and that gain is counted. One that runs out of steps may have up to 50 meV left. The size correction (after Kumagai and Oba) uses a static permittivity of 12.4 to 16.2 by axis, from our DFT code's perturbation theory with r²SCAN. That functional gives this crystal a direct gap of only 0.48 eV, so the permittivity is a rough one, from a coarse k-mesh that avoids the points of high symmetry.", "VASP then ran DD-RSH-CAM on two of the defect's structures and on the perfect cell, with the atoms held. Those are the states that were stable in r²SCAN or might become so, and the hybrid hasn't tested any other charge. The valence-band top is the perfect cell's highest level, moved by r²SCAN's step from its k-point to the true top, and the gap of 0.8 eV is DD-RSH-CAM's by our DFT code. These values leave out spin–orbit coupling, which narrows the ground state's gap by 0.03 eV. DD-RSH-CAM's share of exact exchange falls from 100% at short range to 8% at long range, which is the inverse of the crystal's electronic permittivity, and is half way between at 0.4 Å.", "As the Fermi level rises through the gap, the defect's charge goes from 0 to −1. (0/−1) is shallow: no deeper state of its hole was found, and a hydrogen-like model with a calculated band mass of 0.75 free-electron masses binds it by roughly 0.052 eV. No positive state was found to be stable in the gap.", "Counting from the valence-band top, the study from r²SCAN+rVV10's energies, in HSE06's gap of 0.7 eV, has (0/−1) shallow, about 0.052 eV from the valence-band top by a hydrogen-like model.", "At a charge of −1, its nearest S (at first 2.52 Å away) moves about 0.15 Å inwards, and its 3 nearest Te (at first 2.75 to 2.87 Å away) move about 0.3 Å inwards.", "In DD-RSH-CAM some of the charge is in a band at a charge of 0, so that state is left out.", "These further numbers aren't settled. A state at a charge of 0 isn't counted, since some of the charge is in a band. If it is counted, then by DD-RSH-CAM's own states, at 0 and −1, (0/−1) lies 0.05 eV above the valence-band top. The energy of so spread a hole depends on the cell. At its one k-point, the perfect crystal's highest filled level lies 0.20 eV below the valence-band top, and the hole gains up to 0.14 eV by exchange with itself."], "on_the_method": {"known_error": "This sort of defect wasn't checked systematically, but donors' levels deeper than 0.1 eV were 0.4 eV from measured ones on average, and anion vacancies' 0.2 eV."}}, "run_times": {"this_property": ["Our DFT code, r²SCAN DFPT permittivity and Born charges with their ground state (12 atoms, 120 k-points, further k-points of its own for the field's response): 9.4 min on 4 vCPUs (Intel Xeon 6975P-C).", "Our DFT code, RPA@r²SCAN dielectric matrix at one q-point with its ground state (12 atoms, 4 k-points, 1,371 empty bands, 150 eV screening cutoff): 42 s on 16 vCPUs (AMD EPYC).", "Our DFT code, DD-RSH-CAM single point, 2 runs (12 atoms, 48 k-points): 1.9 to 4.0 min each on 16 vCPUs (AMD EPYC).", "Our DFT code, DD-RSH-CAM's screened stand-in single point with band energies (12 atoms, 48 k-points, bands at 5 k-points): 4.3 min on 16 vCPUs (AMD EPYC).", "Our DFT code, r²SCAN single point, 2 runs (12 atoms): 17 s (36 k-points) and 28 s (120 k-points) on 4 vCPUs (AMD EPYC).", "Our DFT code, r²SCAN single point with band energies, 2 runs (12 atoms, 72 k-points): 29 s (bands at 22 k-points) and 3.0 min (bands at 86 k-points) on 4 vCPUs (AMD EPYC).", "Our DFT code, HSE06 single point with band energies, 2 runs (12 atoms, 48 k-points): 3.8 min (bands at 4 k-points) and 3.8 min (bands at 5 k-points) on 16 vCPUs (AMD EPYC).", "Our DFT code, HSE06 single point (12 atoms, 48 k-points): 2.4 min on 16 vCPUs (AMD EPYC).", "Our DFT code, r²SCAN single point with band energies (12 atoms, 64 k-points, bands at 4 k-points): 19 s on 4 vCPUs (AMD EPYC).", "Our DFT code, r²SCAN DFPT permittivity and Born charges with their ground state (12 atoms, 36 k-points): 4.6 min on 16 vCPUs (AMD EPYC).", "Our DFT code, r²SCAN DFPT Γ-point phonons with their ground state (12 atoms, 36 k-points): 36 min on 16 vCPUs (AMD EPYC).", "pydefect, finite-size charge corrections, 6 runs: 2 to 3 s each on 4 vCPUs, summing to 16 s.", "Its runs, timed or not, include those on the perfect crystal, and the semilocal search for the defect's structures."]}}